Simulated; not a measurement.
{"formula": "WNi2RhPt", "space_group": "P2_1/m", "property": "Bader charges", "method": {"name": "r²SCAN, with Bader's analysis of the density", "program": "our DFT code", "known_error": "In our tests on over 100 crystals, our DFT code's and VASP's mean charges of an element differed by 0.01 e in the median, and by about 0.3 e at most, in perchlorates, where our DFT code's match a calculation with all the electrons."}, "notes": ["Sites are numbered by element in the order of the structure's list, and are given only where an element's atoms differ by 0.05 e or more.", "A Bader charge is not an oxidation state: in a salt it's usually smaller, and in an alloy it also counts how the atoms share the space.", "Our own script averages the atoms' charges, and gives any maximum of the density on a bond between two like atoms of a non-metal or metalloid to those atoms.", "Electrons between the atoms, as in an electride, count as an atom's unless the density has a maximum there.", "The values leave out spin–orbit coupling."], "structure": {"cell": {"a": 4.586, "b": 4.294, "c": 7.024, "beta": 108.41}, "sites": [["W", "2e", 0.0637, 0.25, 0.3156], ["Ni", "2e", 0.261, 0.25, 0.6823], ["Ni", "2e", 0.6666, 0.25, 0.5021], ["Rh", "2e", 0.4886, 0.25, 0.1202], ["Pt", "2e", 0.8668, 0.25, 0.8875]], "relaxed_in": "r²SCAN", "starting_structure": "a calculated one from the Alexandria database"}, "values": {"mean_charges_e": {"W": 1.07, "Ni": -0.11, "Rh": -0.21, "Pt": -0.64}, "charges_of_unlike_sites_e": {"Ni1": -0.08, "Ni2": -0.15}, "mean_basin_volumes_Å3": {"W": 13.1, "Ni": 10.9, "Rh": 14.4, "Pt": 16.4}}, "ground_state": {"method": "r²SCAN", "program": "our DFT code", "energy_above_hull_meV_per_atom": 68, "magnetic_order": "none"}, "run_times": {"this_property": ["Our DFT code, r²SCAN single point with Bader charges (10 atoms, 648 k-points): 33 s on 16 vCPUs (Intel Xeon)."]}}